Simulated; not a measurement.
{"material": "amorphous SiO₂/largely crystalline HfO₂ with an oxide layer of 50% In and 50% Ti", "family": "dipole layers between amorphous silica and largely crystalline hafnia", "design": {"dopant": "In", "codopant": "Ti", "share": 50}, "added_cations_1e14_per_cm2": {"In": 3.63, "Ti": 3.63}, "method": "Learned potentials made this structure. NEP89 quenched the two films, and PET-MAD relaxed them, and then, with every mass set to 25 u, melted the middle of the stack at 5000 K, held it at 3200 K for 4.5 ps, cooled it to 1400 K in 9 ps and then to 100 K, and relaxed it. r²SCAN at 500 eV (PAW, Γ point, dipole correction) then relaxed it for up to 12 steps, towards 0.12 eV/Å. Atoms tagged 0 stayed where the potentials put them, and those tagged 2 moved as one body. The undoped stacks' and crystalline oxides' values were calculated beforehand in the DFT code, with the same PAW files. A threshold shift is the vacuum step of a blank, which is the same stack with a layer of HfO₂, less this stack's.", "check_against_measurements": "This method missed its check: for six elements, differences between mean shifts were 0.32 V off, where 0.25 was allowed and predicting no change gives 0.44. That supports a large change's direction, and not its size. The other quantities are unchecked. No measured shift was compared for In. Measured with Ti alone, in other stacks: about +0.25 V for 1 nm of its oxide (Maeng et al., Applied Physics Letters 96, 082905, 2010).", "limits": "There is no silicon channel, gate metal or fixed charge, and the layer was put at the interface by hand. The potentials have no explicit long-range electrostatics. PET-MAD's energies favour large dipoles more than r²SCAN's do, so it probably exaggerates differences between layers. The slab's free faces can set its gap. The melt's height is fixed by an assumed volume for each oxide, which the added thickness mostly repeats.", "note": "This is one small glass. Its step scatters from glass to glass by 0.6 to 1.2 V, depending on the layer, so only the mean of many is a prediction. A state's shares are as the DFT code divides it among the atoms, and another division would give other shares.", "zero_of_the_shifts": "The blank only adds HfO₂ to HfO₂, which should shift nothing, yet its vacuum step lies 0.26 ± 0.05 V from that of the stack with no layer, for an unknown cause. So the zero of these shifts is unsure by about that much, and those from the blank were mostly more negative than the measured ones. This layer's mean shift is negative from the blank and positive from the stack with no layer, so the calculation doesn't show which way it moves a threshold.", "threshold_shift_of_all_cells_V": {"mean": -0.048, "standard_error": 0.059, "cells": 126, "mean_from_the_stack_with_no_layer": 0.223}, "r2SCAN": {"vacuum_step_hafnia_less_silica_eV": -2.155, "slab_gap_eV": 3.164, "highest_filled_state_shares": {"O": 0.94, "Si": 0.01, "Hf": 0.02, "In": 0.0, "Ti": 0.02}, "lowest_empty_state_shares": {"O": 0.21, "Si": 0.0, "Hf": 0.06, "In": 0.02, "Ti": 0.71}, "threshold_shift_V": 0.152, "largest_force_left_eV_per_angstrom": 0.245, "dopants": {"In": {"effective_coordination_number": 4.52, "oxygen_bond_angstrom": 2.106, "share_of_its_oxygens_on_Si": 0.35, "share_of_its_oxygens_on_Hf": 0.59}, "Ti": {"effective_coordination_number": 4.53, "oxygen_bond_angstrom": 1.873, "share_of_its_oxygens_on_Si": 0.37, "share_of_its_oxygens_on_Hf": 0.47}}, "Si_O_Si_bridges": 40, "oxygens_on_one_Si": 16, "O_O_bonds": 0}, "structure_from_the_learned_potentials": {"cell_angstrom": [10.5, 10.5, 30.0], "elements": "O O Si O Si Si Si O O O O Si O O O O O O O Si O Si O Si O Si Si O O Si O Si O O O O O Si O O Si O Si Si O O Si O O O O Si Si O O O Si O Si O O O O O O O O Si O Si Si O Hf O O Hf O Hf O O Hf O Hf O O O O O Hf Hf O O Hf O O O O Hf O O Hf O O O O O O O Hf Hf O O O O Hf O Hf O Hf Hf O O Hf Hf Hf O O Hf O O Hf O Hf O O O O Hf O Hf O O O O O O O In Ti O O Ti O Ti In O O O O In In O O O Ti O", "tags": "0111000110110110100101010110110110111100010001011111101100011000100111012211111112222121122112112121121111221221212222211222112122222111221121211111111111111111111111", "positions_angstrom": [[1.367, 3.552, 9.394], [1.044, 5.471, 11.386], [6.784, 5.008, 9.88], [5.279, 3.339, 12.394], [2.68, 0.043, 7.599], [1.785, 3.06, 7.898], [7.221, 2.867, 6.282], [4.173, 1.152, 11.191], [8.99, 9.834, 11.361], [1.906, 1.447, 7.831], [6.205, 10.285, 11.611], [4.579, 10.169, 11.815], [5.672, 4.278, 8.986], [1.488, 10.203, 17.195], [7.212, 7.956, 11.683], [3.459, 10.0, 8.945], [10.236, 1.077, 19.184], [0.466, 3.497, 6.972], [2.461, 7.602, 8.924], [1.204, 1.659, 12.669], [6.526, 1.433, 5.881], [3.731, 6.684, 14.063], [8.234, 2.994, 7.635], [7.449, 9.452, 10.996], [9.153, 5.465, 6.905], [6.258, 6.716, 12.169], [6.742, 2.607, 17.214], [6.089, 9.77, 7.115], [7.268, 1.507, 16.121], [6.902, 6.824, 17.192], [8.081, 5.749, 9.223], [0.091, 9.472, 11.258], [0.672, 2.876, 11.747], [5.876, 3.805, 6.495], [6.364, 8.131, 16.395], [0.392, 8.04, 11.971], [5.852, 6.035, 10.749], [1.529, 3.984, 10.928], [10.291, 7.312, 8.218], [7.688, 7.738, 7.693], [4.943, 3.433, 7.806], [4.717, 10.031, 16.982], [8.811, 6.591, 8.026], [9.366, 3.856, 6.752], [3.839, 0.305, 6.451], [3.976, 8.828, 11.045], [5.399, 0.698, 6.848], [2.784, 2.099, 13.031], [10.458, 6.163, 13.79], [6.971, 5.456, 12.966], [5.036, 7.11, 13.158], [0.937, 6.625, 12.573], [6.831, 3.912, 12.419], [5.242, 8.067, 8.905], [7.396, 3.904, 10.905], [5.144, 1.815, 14.488], [3.756, 8.474, 9.477], [8.5, 3.417, 5.363], [6.584, 8.789, 8.283], [3.136, 3.764, 11.134], [2.431, 6.876, 13.131], [1.533, 9.385, 7.302], [3.312, 3.668, 7.596], [7.314, 9.8, 9.332], [6.618, 4.506, 19.232], [0.505, 9.265, 9.695], [5.182, 1.82, 8.038], [9.761, 3.456, 17.239], [7.673, 2.921, 13.37], [3.916, 2.58, 11.917], [1.046, 8.33, 8.481], [10.392, 2.06, 16.831], [8.474, 9.664, 23.103], [4.976, 0.6, 24.63], [8.117, 5.827, 16.928], [1.555, 0.112, 19.289], [2.711, 1.706, 15.798], [4.752, 5.304, 19.169], [8.623, 9.346, 20.914], [10.219, 6.47, 18.978], [10.205, 2.645, 20.535], [10.221, 5.532, 22.821], [1.469, 4.413, 23.107], [3.224, 0.276, 22.818], [3.222, 5.524, 22.812], [1.607, 9.381, 20.948], [10.224, 0.282, 22.81], [4.834, 4.143, 20.957], [4.224, 8.031, 17.148], [6.723, 7.0, 24.203], [1.471, 0.598, 24.631], [6.77, 9.806, 19.288], [4.929, 0.228, 19.188], [1.469, 3.041, 24.581], [3.188, 6.74, 18.623], [10.443, 9.104, 19.054], [4.968, 3.042, 24.585], [8.474, 5.473, 19.286], [3.221, 2.998, 22.625], [3.402, 9.211, 18.911], [6.649, 2.843, 20.485], [8.47, 5.852, 24.637], [3.614, 7.747, 15.344], [1.376, 4.067, 20.934], [1.586, 6.842, 20.774], [1.477, 1.582, 20.808], [10.222, 8.255, 22.624], [6.722, 8.253, 22.62], [6.768, 8.183, 20.517], [10.223, 7.002, 24.209], [4.973, 5.851, 24.626], [4.933, 9.389, 20.957], [10.224, 3.006, 22.623], [5.356, 6.242, 17.395], [3.224, 6.997, 24.2], [3.223, 8.25, 22.616], [10.224, 1.749, 24.205], [6.724, 0.281, 22.813], [6.724, 1.747, 24.208], [3.162, 2.73, 20.514], [8.56, 4.091, 20.895], [8.474, 0.599, 24.631], [1.473, 9.664, 23.102], [3.223, 1.747, 24.209], [10.298, 7.811, 20.588], [5.074, 6.887, 20.423], [8.472, 8.294, 24.576], [3.264, 7.972, 20.51], [4.972, 8.292, 24.574], [8.475, 3.04, 24.578], [4.972, 4.409, 23.106], [6.724, 5.528, 22.815], [8.473, 4.416, 23.108], [10.255, 4.541, 16.194], [7.269, 7.195, 18.759], [8.456, 6.804, 20.833], [1.475, 8.292, 24.575], [4.974, 9.663, 23.102], [5.0, 1.613, 20.729], [10.459, 8.853, 16.963], [1.475, 5.851, 24.632], [8.179, 3.318, 17.581], [6.718, 3.002, 22.627], [0.81, 7.103, 16.426], [3.183, 1.321, 18.974], [4.063, 9.931, 13.31], [0.505, 1.679, 14.096], [4.004, 0.179, 15.15], [6.908, 1.557, 14.312], [8.26, 1.568, 20.442], [8.664, 9.902, 17.584], [0.841, 1.023, 15.768], [9.016, 7.868, 15.721], [8.686, 10.46, 19.349], [1.484, 5.385, 19.194], [3.805, 5.185, 14.639], [7.236, 10.357, 13.994], [6.257, 1.842, 18.576], [0.948, 0.212, 11.921], [3.962, 3.345, 15.382], [7.81, 9.571, 15.729], [3.145, 4.089, 18.929], [10.214, 10.109, 15.42], [10.256, 3.887, 18.781], [9.962, 6.282, 15.56], [5.532, 3.534, 16.731]]}, "structure_after_r2SCAN": {"cell_angstrom": [10.5, 10.5, 30.0], "elements": "O O Si O Si Si Si O O O O Si O O O O O O O Si O Si O Si O Si Si O O Si O Si O O O O O Si O O Si O Si Si O O Si O O O O Si Si O O O Si O Si O O O O O O O O Si O Si Si O Hf O O Hf O Hf O O Hf O Hf O O O O O Hf Hf O O Hf O O O O Hf O O Hf O O O O O O O Hf Hf O O O O Hf O Hf O Hf Hf O O Hf Hf Hf O O Hf O O Hf O Hf O O O O Hf O Hf O O O O O O O In Ti O O Ti O Ti In O O O O In In O O O Ti O", "tags": "0111000110110110100101010110110110111100010001011111101100011000100111012211111112222121122112112121121111221221212222211222112122222111221121211111111111111111111111", "positions_angstrom": [[1.367, 3.552, 9.394], [1.384, 5.485, 11.372], [6.815, 4.95, 9.865], [5.367, 3.259, 12.541], [2.68, 0.043, 7.599], [1.785, 3.06, 7.898], [7.221, 2.867, 6.282], [4.4, 1.048, 11.208], [9.094, 9.742, 11.354], [1.906, 1.447, 7.831], [6.349, 10.119, 11.75], [4.702, 10.057, 11.875], [5.672, 4.278, 8.986], [2.282, 9.994, 17.154], [7.394, 7.81, 11.559], [3.459, 10.0, 8.945], [11.022, 0.727, 19.16], [0.466, 3.497, 6.972], [2.461, 7.602, 8.924], [1.324, 1.659, 12.669], [6.526, 1.433, 5.881], [4.047, 6.56, 14.103], [8.234, 2.994, 7.635], [7.561, 9.357, 10.979], [9.153, 5.465, 6.905], [6.46, 6.602, 12.148], [7.368, 2.288, 17.037], [6.089, 9.77, 7.115], [7.804, 1.164, 15.933], [7.581, 6.471, 17.089], [8.081, 5.749, 9.223], [0.205, 9.437, 11.285], [0.836, 2.917, 11.782], [5.876, 3.805, 6.495], [6.959, 7.806, 16.393], [0.665, 8.029, 11.994], [5.901, 5.936, 10.785], [1.714, 3.961, 10.905], [10.291, 7.312, 8.218], [7.688, 7.738, 7.693], [4.943, 3.433, 7.806], [5.473, 9.747, 16.941], [8.811, 6.591, 8.026], [9.366, 3.856, 6.752], [3.839, 0.305, 6.451], [4.024, 8.797, 11.044], [5.399, 0.698, 6.848], [2.929, 2.022, 12.973], [10.751, 6.05, 13.75], [7.17, 5.308, 12.91], [5.311, 7.052, 13.182], [1.236, 6.608, 12.581], [6.972, 3.763, 12.383], [5.242, 8.067, 8.905], [7.392, 3.769, 10.825], [5.643, 1.383, 14.379], [3.756, 8.474, 9.477], [8.5, 3.417, 5.363], [6.584, 8.789, 8.283], [3.319, 3.609, 11.006], [2.707, 6.804, 13.24], [1.533, 9.385, 7.302], [3.312, 3.668, 7.596], [7.314, 9.8, 9.332], [7.388, 4.143, 19.146], [0.505, 9.265, 9.695], [5.182, 1.82, 8.038], [10.401, 3.149, 17.133], [7.86, 2.716, 13.212], [4.064, 2.473, 11.884], [1.046, 8.33, 8.481], [11.032, 1.727, 16.837], [9.243, 9.279, 23.026], [5.745, 0.215, 24.553], [8.736, 5.524, 16.583], [2.322, -0.239, 19.186], [3.284, 1.589, 15.645], [5.505, 4.93, 19.088], [9.38, 9.001, 20.828], [10.96, 6.085, 18.963], [10.974, 2.289, 20.464], [10.99, 5.147, 22.744], [2.238, 4.028, 23.03], [3.993, -0.109, 22.742], [3.991, 5.138, 22.735], [2.336, 8.995, 20.849], [10.993, -0.104, 22.734], [5.605, 3.777, 20.877], [4.918, 7.702, 17.138], [7.492, 6.614, 24.126], [2.24, 0.213, 24.554], [7.55, 9.417, 19.134], [5.71, -0.122, 19.094], [2.238, 2.655, 24.504], [3.921, 6.37, 18.582], [11.136, 8.756, 18.898], [5.737, 2.657, 24.508], [9.225, 5.111, 19.318], [3.99, 2.613, 22.548], [4.172, 8.842, 18.846], [7.397, 2.476, 20.392], [9.24, 5.467, 24.56], [4.077, 7.61, 15.411], [2.108, 3.706, 20.84], [2.339, 6.48, 20.709], [2.255, 1.229, 20.74], [10.991, 7.87, 22.547], [7.491, 7.868, 22.543], [7.536, 7.835, 20.417], [10.992, 6.617, 24.132], [5.742, 5.465, 24.549], [5.718, 9.023, 20.875], [10.993, 2.62, 22.546], [6.053, 5.877, 17.326], [3.992, 6.612, 24.123], [3.992, 7.864, 22.539], [10.993, 1.363, 24.128], [7.493, -0.104, 22.736], [7.493, 1.361, 24.132], [3.936, 2.35, 20.439], [9.299, 3.731, 20.875], [9.243, 0.213, 24.554], [2.242, 9.278, 23.025], [3.992, 1.362, 24.132], [11.066, 7.498, 20.481], [5.845, 6.531, 20.312], [9.241, 7.909, 24.5], [4.017, 7.596, 20.448], [5.741, 7.906, 24.497], [9.244, 2.655, 24.502], [5.741, 4.024, 23.029], [7.493, 5.143, 22.738], [9.242, 4.03, 23.032], [10.943, 4.295, 16.177], [8.047, 6.796, 18.642], [9.199, 6.47, 20.791], [2.244, 7.907, 24.498], [5.743, 9.278, 23.026], [5.787, 1.244, 20.658], [11.21, 8.683, 16.727], [2.244, 5.466, 24.556], [8.8, 3.016, 17.312], [7.487, 2.616, 22.551], [1.376, 6.845, 16.346], [3.967, 0.951, 18.927], [4.15, 9.811, 13.352], [0.693, 1.731, 14.134], [4.438, -0.137, 15.258], [7.396, 1.162, 14.101], [8.999, 1.223, 20.299], [9.479, 9.874, 17.398], [1.509, 0.919, 15.58], [9.615, 7.772, 15.763], [9.476, 10.132, 19.222], [2.226, 5.02, 19.116], [4.175, 5.059, 14.678], [7.895, 9.973, 13.939], [6.953, 1.534, 18.441], [1.003, 0.232, 11.917], [4.637, 3.145, 15.102], [8.232, 9.366, 15.833], [3.892, 3.726, 18.88], [11.393, 9.782, 15.084], [10.828, 3.532, 18.724], [10.457, 6.046, 15.562], [6.144, 3.205, 16.559]]}, "run_times": ["melt and quench of 2 cells with the learned potential PET-MAD, 64 runs (166 atoms): 2,006 to 6,057 s each on 4 vCPUs (AMD EPYC, Intel Xeon).", "r²SCAN relaxation, 127 runs (166 atoms): 87 to 971 s each on 16 vCPUs (AMD EPYC, Intel Xeon).", "HSE06 single point, 4 runs (166 atoms): 554 to 1,938 s each on 16 vCPUs (AMD EPYC, Intel Xeon)."]}